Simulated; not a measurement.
{"formula": "AgAsF6", "space_group": "P-31c", "property": "large polarons", "method": {"name": "r²SCAN, by Fröhlich's model and Feynman's solution of it, from the band masses, the Born charges and the vibrations at Γ", "program": "dft", "known_error": "In our tests on six simple semiconductors and halides, the electrons' coupling lay within 20% of the value that follows from measurements in five (listed by Devreese, arXiv:cond-mat/0004497) and was half of it in CuCl (whose measured phonon we took from memory), and holes, edges of d or f bands and compounds of Pb, Bi or Po weren't tested."}, "notes": ["Spin–orbit coupling is left out. Where an edge is made of the levels of As, other than s levels, it can change that carrier's mass severalfold, and the other values change with the mass.", "Masses are in electron masses, at the polar phonons' energy from each band edge, and α is the Fröhlich coupling. The model leaves out short-range forces, which can trap a carrier whatever its α.", "The remaining notes are on the crystal's structure and ground state.", "r²SCAN puts Cu's and Ag's filled d levels too high, so such a compound's gap is typically 1 to 2 eV too narrow, and can close."], "caution": "Some of these results are doubtful; see the notes after them.", "structure": {"cell": {"a": 5.153, "c": 9.784}, "sites": [["Ag", "2c", "1/3", "2/3", 0.25], ["As", "2b", 0, 0, 0], ["F", "12i", 0.0349, 0.2918, 0.603]], "relaxed_in": "r²SCAN", "starting_structure": "a calculated one from the Alexandria database"}, "values": {"electron_frohlich_coupling": 4.28, "electron_polaron_binding_meV": 145, "electron_polaron_mass_m_e": 1.7, "hole_frohlich_coupling": 23.2, "hole_polaron_binding_meV": null, "hole_polaron_mass_m_e": null, "mean_longitudinal_polar_phonon_meV": 32}, "ground_state": {"method": "r²SCAN", "program": "dft", "energy_above_hull_meV_per_atom": 0, "magnetic_order": "none"}, "notes_on_the_results": {"notes": ["ε∞ is 2.22 and ε₀ is 4.82, and 1/ε∞ − 1/ε₀, as a mean over directions, is 0.243. The longitudinal polar modes that screen most lie between 14 and 89 meV. One mean stands for them only roughly.", "Electrons, at Γ: the conductivity mass is 0.61, and α uses ⟨√m⟩² = 0.61. Summed over the polar modes, α is 4.28, and with a mean phonon of 32 meV the length √(ħ/2mω) is 14.0 Å. The polaron is bound by 145 meV, and its mass is 1.7.", "Holes, at Γ: the conductivity mass is 17, and α uses ⟨√m⟩² = 18, over 2 bands. Summed over the polar modes, α is 23.25, and with a mean phonon of 32 meV the length √(ħ/2mω) is 2.6 Å. The polaron is bound by 1920 meV, and its mass is 120000. The bands' mixing, which is left out, would make the polaron heavier. By direction and band, the masses run from about 5.7 to 62 or more, so one mass stands for them only roughly. The polaron's binding and mass count as no value, since so strongly coupled a carrier may well trap itself and hop, which a large polaron's model doesn't describe."]}, "run_times": {"this_property": ["r²SCAN DFPT Γ-point phonons, permittivity and Born charges with their ground state (16 atoms, 75 k-points, further k-points of its own for the field's response): 41 s on 16 vCPUs (Intel Xeon).", "r²SCAN single point with band energies (16 atoms, 48 k-points, bands at 56 k-points): 20 s on 4 vCPUs (Intel Xeon).", "Together these used 12 vCPU-minutes."]}}